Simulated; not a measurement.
{"formula": "TlMo3Te3", "space_group": "P6_3/m", "property": "Seebeck coefficient against doping and temperature", "of": {"carriers": "electrons"}, "method": {"name": "Boltzmann equation at a constant relaxation time, on HSE06's bands with spin–orbit coupling, as our own script fitted them to its levels and r²SCAN's", "program": "The DFT code and BoltzTraP2 26.3.1", "known_error": "In our tests on five undoped semimetals at 300 K, it had the wrong sign in two, and missed the measured coefficients by 8 to 79 μV/K, while it gave another, Fe₂VAl, a false gap of about 1 eV. In later tests with the DFT code on ScAs and WSi₂, whose bands overlap by over 1 eV, it had the right signs, and missed their small coefficients by up to 7 μV/K. Our only test on a doped crystal whose bands overlap by over 0.1 eV in r²SCAN was Cu₃SbSe₄, which is really a semiconductor, and there it missed measured coefficients by up to 370 μV/K."}, "notes": ["BoltzTraP2 interpolated the bands from 368 k-points that symmetry leaves distinct, and misses further points near the edges by about 11 meV.", "Each mass is that of one parabolic band with as many electrons and the same conductivity or Seebeck coefficient. Those are of the electrons alone, and count the undoped crystal's own among them.", "While one sign of carrier conducts, the coefficient depends on how the relaxation time changes with energy, and not on its length. The second set of values has scattering in proportion to the density of states, which in doped crystals missed measurements by more, nearly always falling short, and sometimes had the wrong sign. Among undoped semimetals it had the measured sign in CoSi, NbP, NbAs, TaAs and ScAs, but on r²SCAN's bands not in Fe₂VAl.", "Doping only moves the Fermi level in the static crystal's bands, which is crude at 10²¹ per cm³. Phonon drag and polarons are left out, and whether the crystal can be so doped or so heated isn't calculated."], "caution": "Some of these results are doubtful; see the notes after them.", "values": {"net_doping_per_cm3": [1e+18, 1e+19, 1e+20, 1e+21], "seebeck_coefficient_microvolt_per_K": {"300 K": [25, 22, -22, -24], "600 K": [8, 7, -4, -27], "900 K": [1, 0, -3, -26]}, "seebeck_coefficient_with_scattering_by_density_of_states_microvolt_per_K": {"300 K": [23, 18, -26, 108], "600 K": [9, 8, -1, 96], "900 K": [8, 9, 12, 82]}, "seebeck_coefficient_by_axis_microvolt_per_K": {"a": {"300 K": [-6, -6, -12, -41], "600 K": [-18, -18, -24, -77], "900 K": [-34, -35, -44, -108]}, "c": {"300 K": [26, 22, -22, -23], "600 K": [8, 7, -4, -26], "900 K": [1, 1, -2, -24]}}, "conductivity_over_relaxation_time_1e18_per_ohm_m_s": {"300 K": [47, 46, 47, 62], "600 K": [52, 52, 51, 60], "900 K": [53, 53, 53, 60]}, "conductivity_over_relaxation_time_by_axis_1e18_per_ohm_m_s": {"a": {"300 K": [1.0, 1.0, 1.1, 2.3], "600 K": [1.1, 1.1, 1.1, 2.3], "900 K": [1.1, 1.1, 1.2, 2.4]}, "c": {"300 K": [140, 140, 140, 180], "600 K": [150, 150, 150, 180], "900 K": [160, 160, 160, 180]}}, "undoped_seebeck_coefficient_microvolt_per_K": {"300 K": 25, "600 K": 8, "900 K": 1}, "undoped_seebeck_coefficient_with_scattering_by_density_of_states_microvolt_per_K": {"300 K": 23, "600 K": 9, "900 K": 8}, "undoped_seebeck_coefficient_by_axis_microvolt_per_K": {"a": {"300 K": -6, "600 K": -18, "900 K": -34}, "c": {"300 K": 26, "600 K": 8, "900 K": 1}}, "undoped_conductivity_over_relaxation_time_1e18_per_ohm_m_s": {"300 K": 47, "600 K": 52, "900 K": 53}, "undoped_conductivity_over_relaxation_time_by_axis_1e18_per_ohm_m_s": {"a": {"300 K": 1.0, "600 K": 1.1, "900 K": 1.1}, "c": {"300 K": 140, "600 K": 150, "900 K": 160}}, "undoped_carriers_of_each_sign_per_cm3": {"300 K": 4.8e+19, "600 K": 6.8e+19, "900 K": 1e+20}, "fermi_level_above_the_conduction_band_bottom_eV": {"300 K": [0.17, 0.17, 0.23, 0.52], "600 K": [0.17, 0.17, 0.23, 0.49], "900 K": [0.16, 0.16, 0.21, 0.45]}, "conductivity_mass_in_electron_masses": {"300 K": [0.061, 0.062, 0.072, 0.46], "600 K": [0.077, 0.078, 0.093, 0.47], "900 K": [0.11, 0.11, 0.13, 0.48]}, "seebeck_mass_in_electron_masses": {"300 K": [0.38, 0.39, 0.43, 0.79], "600 K": [0.34, 0.34, 0.3, 0.48], "900 K": [0.33, 0.33, 0.32, 0.4]}, "highest_power_factor_over_relaxation_time_1e10_W_per_m_K2_s": {"300 K": 3.5, "600 K": 4.5, "900 K": 4.1}, "doping_at_that_power_factor_per_cm3": {"300 K": 1e+21, "600 K": 1e+21, "900 K": 1e+21}, "seebeck_coefficient_at_that_power_factor_microvolt_per_K": {"300 K": -24, "600 K": -27, "900 K": -26}, "overlap_of_these_bands_eV": 0.2}, "structure": {"cell": {"a": 9.542, "c": 4.582}, "sites": [["Tl", "2c", "1/3", "2/3", 0.25], ["Mo", "6h", 0.029, 0.1719, 0.25], ["Te", "6h", 0.3686, 0.3062, 0.25]], "relaxed_in": "r²SCAN+rVV10", "starting_structure": "a measured one from the Crystallography Open Database"}, "ground_state": {"method": "r²SCAN+rVV10", "program": "dft", "energy_above_hull_meV_per_atom": 0, "magnetic_order": "none"}, "notes_on_the_results": {"notes": ["The bands are r²SCAN's, corrected by a fit to HSE06's own levels at 36 k-points. Near the edges the fit misses a point that is left out of it by about 3 meV, on average.", "The bands have an overlap of 0.20 eV, against an overlap of 0.21 eV in r²SCAN with spin–orbit coupling. A narrow gap or an overlap can change much with the method, and these results with it.", "Within 0.3 eV of their bottom, the conduction bands have minima at A (one valley). Valleys with a barrier of under 15 meV between them count as one.", "If the real crystal has a gap, even HSE06 may leave it too narrow or closed, since the structure was relaxed without one, which can move the bonds that set it.", "The undoped crystal's own electrons and holes change the coefficient by 10 μV/K or more up to 10²⁰ per cm³ at 300 K, up to 10²⁰ at 600 K and up to 10²⁰ at 900 K, and the second set's often at heavier doping and lower temperature too. Those values, of which some even have their sign reversed, hang on the overlap, and on giving electrons and holes the same relaxation time.", "The undoped values hang on the overlap, and the coefficient above all on the assumption that electrons and holes have the same relaxation time.", "The values without an axis are for grains of all orientations side by side. It can conduct under 5% as well in the plane of a and b as it does at best, so the coefficient there is of little use, and a few carriers of the other sign can set it.", "The highest power factor is sought among the dopings of 10¹⁷ to 10²¹ per cm³ that give the coefficient the carriers' own sign, and leave the Fermi level within 0.5 eV of the overlap. At 300, 600 and 900 K it is still rising at one of those limits. At 300, 600 and 900 K its coefficient is under 100 μV/K in size, so the carriers' own conduction of heat would leave a poor thermoelectric.", "The remaining notes are on the crystal's structure and ground state.", "An estimate puts this formula's other structure higher. It rests on a stored DFT result in the DFT code's r²SCAN, shifted by a fit to the scale of the DFT code's r²SCAN+rVV10. Only the shift depends on a structure that a learned potential relaxed."]}, "run_times": {"this_property": ["r²SCAN single point, 2 runs (14 atoms): 19 s (45 k-points) and 32 s (128 k-points) on 4 vCPUs (Intel Xeon).", "r²SCAN single point (14 atoms, 297 k-points): 6 s on 16 vCPUs (AMD EPYC).", "r²SCAN single point with band energies, 2 runs (14 atoms, 112 k-points): 14 s (bands at 58 k-points) and 30 s (bands at 283 k-points) on 16 vCPUs (Intel Xeon).", "r²SCAN single point with band energies (14 atoms, 112 k-points, bands at 18 k-points): 41 s on 4 vCPUs (Intel Xeon).", "r²SCAN+SOC single point with band energies, 10 runs (14 atoms, 63 k-points): from 15 s (bands at 6 k-points) to 75 s (bands at 62 k-points) on 16 vCPUs, summing to 7.3 min.", "Gaussian-process model of a hybrid's correction to the bands, 3 runs: 1 to 2 s each on 4 vCPUs (AMD EPYC), summing to 4 s.", "HSE06+SOC single point with band energies, 5 runs (14 atoms, 16 k-points, bands at 6 k-points, light settings): 2.5 to 5.2 min each on 32 vCPUs (Intel Xeon), summing to 19 min.", "BoltzTraP2, band interpolation and Boltzmann transport (14 atoms, 10 bands, 368 irreducible k-points): 9 s on 4 vCPUs (AMD EPYC).", "BoltzTraP2, band interpolation and search for valleys (14 atoms, 10 bands, 368 irreducible k-points): 6 s on 4 vCPUs (AMD EPYC).", "Together these used 12 vCPU-hours."]}}